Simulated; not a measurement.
{"property": "formation energy and charge levels of a defect in a 2D semiconductor or insulator", "host": "monolayer InSe (GaSe type)", "formula": "InSe", "defect": "W on a site of In", "symbol": "W_In", "series": ["Atoms on a site of In, in monolayer InSe, with what is put in changing", "Monolayers with W on the site of a cation, with the host changing"], "method": "Plane-wave PAW DFT in our DFT code, on a free-standing monolayer that repeats only in its plane, with no symmetry and no vibrations. r²SCAN+rVV10 made 82 rough relaxations in a cell of 36 sites at one k-point, from different sites, remade bonds, random moves and net spins, and from the lowest neutral shapes among 120 relaxations in a learned potential. The search had no starts from the learned potential PET-MAD. In 3,051 other cases its starts gave a neutral form over 0.1 eV (4% of a typical gap) below the other first starts' in 1.0%, and such a form of another defect in 2.4%. That test covered only neutral states. r²SCAN+rVV10 relaxed the lowest few at each charge in the main cell of 144 sites at Γ, and HSE06, which has no dispersion here, relaxed the lowest few of those, and each charge's shape at the next. r²SCAN+rVV10 also tried HSE06's lowest. rev-vdW-DF2 relaxed only r²SCAN+rVV10's lowest, or failing that HSE06's. Each of these three functionals has its own lattice, which is held. Forces were brought under 0.025 eV/Å. The charges from −2 to +2 were tried. The screened hybrid is a single point on HSE06's structure. It is r²SCAN with a share of exact exchange that follows the sheet's calculated screening, from 14% at short range to 100% at long range. Spin–orbit coupling is only in the values that name it, which are single points with any moment along the normal. Each listed charge's lowest state in the main cell was tested by our DFT code's search for lower electronic states. A charged cell is corrected to a lone defect by our own form of the dielectric-slab correction (after Komsa and others, Phys. Rev. X 4, 031044), with r²SCAN+rVV10's static polarisabilities and the far atoms' potentials.", "lab_check_and_known_error": "This kind missed its lab check for levels, sites and ionisation energies, and passed it for the type of doping. The levels were measured by tunnelling in Mo and W dichalcogenides on substrates, while these sheets are free, and are themselves uncertain by 0.1 to 0.35 eV. With spin–orbit shifts added, HSE06's one-electron levels missed 21 measured depths by 0.30 eV on average (14% of the gap, against a mark of 10%), mostly by being shallower, and ordered 87% of clearly different pairs rightly. Its charge transition levels missed 12 by 0.29 eV (15%), the screened hybrid's by 0.27 (14%), and both ordered only 55% rightly. HSE06 had the measured type of doping in 24 of 26 cases, and the site, shape or spin in 10 of 14, some of them measured on thicker crystals, and two hosts' ionisation energies missed by 3% on average. Before doubtful measurements were set aside those were 25 of 29, 10 of 15 and, for three hosts, 6%. No formation energy was checked against a measurement. In r²SCAN+rVV10, and mostly in Mo and W dichalcogenides, a cell about twice as large moved formation energies and levels by 0.02 eV on average (under 1% of the mean energy or gap), though a shallow carrier's can move by 0.2. In that functional VASP repeated 49 formation energies to 0.02 eV on average (0.7% of their mean size), and 99 levels to under 0.01 eV (0.3% of the gap). In 59 cases from across this kind, a search with three times the starts found an HSE06 state that was over 0.1 eV lower (4% of a typical gap) at 10 of 195 charges, by up to 0.85 eV, though at none in a Mo or W dichalcogenide.", "definitions": "A defect counts as named while its guests stay near their sites and no other atom leaves its own by most of a bond. Other defects of the same atoms, such as swaps, weren't searched in full. Charge transition levels are thermodynamic, between the lowest shapes and spins found at each charge, and include the weakly screened energy of charging a sheet in vacuum. Of the band gaps, only the screened hybrid's and G₀W₀'s have that energy too, so a level just beyond another method's edge (a negative depth) can be inside a free sheet's gap. The screened hybrid's depths can be a few tenths of an eV too large, as its gap is mostly wider than G₀W₀'s and lacks spin–orbit coupling. A substrate or a dielectric would narrow the gap, and make donors and acceptors shallower. A carrier spreads over the cell if its mean weight on the outer half of the atoms is over 60% of that on all. A charge that is only such a carrier isn't counted, and a method that doesn't hold a charge has no value for its levels. A defect that is positive at mid-gap acts as a donor, and one that is negative as an acceptor, while a neutral one may still be a deep trap. There two charges are given where a level lies within 0.1 eV, and a neutral defect's spread carrier counts as given up. The screening length is 2π times the in-plane polarisability. One-electron levels are Kohn–Sham eigenvalues above that method's valence band, aligned by the far atoms with no charge correction. They're among the ten bands on either side of the last filled one, less those that spread over the cell. Without spin or spin–orbit coupling each holds two electrons. HSE06's solid reservoirs have r²SCAN+rVV10's cells, which are scaled to its own minimum unless they hold layers, chains or molecules. In a limit that is rich in one of the host's elements, the monolayer sets the other's, and no further compound is considered. A method in which the monolayer is unstable against its elements has no such limits. Heights count from the bent sheet, and nearest atoms are in Å from the defect's middle, with z along the normal. Moments are Hirshfeld's. A small v is a vacancy.", "notes": ["W_In(-1) has another spin within 0.05 eV in HSE06, so its spin is undecided.", "In HSE06 the level to the charge -2 lies well inside the conduction band, and isn't listed.", "In HSE06 the charge -1 is stable over less than 0.15 eV, which is within the method's error."], "host_values": {"lattice_constants_Å": {"HSE06": [4.039], "r²SCAN+rVV10": [4.007], "rev-vdW-DF2": [4.049]}, "bonds_in_HSE06_Å": {"In–Se": [2.65], "In–In": [2.8]}, "band_gap_eV": {"HSE06": 2.27, "screened hybrid": 3.18, "r²SCAN+rVV10": 2.07, "rev-vdW-DF2": 1.46, "r²SCAN+rVV10 with spin–orbit coupling": 2.05, "G₀W₀ from r²SCAN, on HSE06's structure": 3.02}, "valence_band_from_the_vacuum_eV": {"HSE06": -6.43, "screened hybrid": -6.95, "r²SCAN+rVV10": -6.27, "rev-vdW-DF2": -6.16, "r²SCAN+rVV10 with spin–orbit coupling": -6.24}, "static_screening_length_in_r²SCAN+rVV10_Å": 40.1, "carriers_trapped_by_the_perfect_sheet": {"about": "In the same cells and methods, the sheet with no defect was searched for a pair of holes or of electrons that traps itself, from joined atoms and broken bonds, and in HSE06 for a single carrier, from a few distortions. A positive depth means that they are lower trapped than in the band, and a negative one that the state is metastable. No barrier to trapping was calculated, and none of this was checked against a measurement.", "states": [{"carriers": "a hole", "structure_in_HSE06": "No bond is made or broken. The largest moment is 0.09 μB, on Se.", "transition": "(+1/0)", "above_the_valence_band_eV": {"HSE06": -0.24, "screened hybrid": 0.2}}, {"carriers": "two holes", "structure_in_HSE06": "One In lies 1.09 Å outwards from a site of In, with 3 Se at 2.52 Å. One In lies 1.09 Å outwards from a site of In, with 3 Se at 2.52 Å. Those two sites are 2.80 Å apart, one above the other.", "transition": "(+2/0)", "above_the_valence_band_eV": {"HSE06": -0.41, "screened hybrid": -0.05, "r²SCAN+rVV10": -0.74}}]}, "formation_energy_eV_per_formula_unit": {"HSE06": -1.29, "r²SCAN+rVV10": -1.2, "rev-vdW-DF2": -0.89}}, "formation_energy_when_neutral_eV": {"from bcc W and solid In (I4/mmm)": {"HSE06": 3.83, "r²SCAN+rVV10": 3.97, "rev-vdW-DF2": 3.86}, "on the two limits": "They are lower bounds, since a guest's own compounds with the host's elements may form first, which can raise them by several eV.", "In-rich, with W from bcc W": {"HSE06": 3.83, "r²SCAN+rVV10": 3.97, "rev-vdW-DF2": 3.86}, "Se-rich, with W from bcc W": {"HSE06": 2.54, "r²SCAN+rVV10": 2.78, "rev-vdW-DF2": 2.97}}, "charge_with_the_Fermi_level_at_mid_gap": {"HSE06": "+1 or 0", "screened hybrid": "+1 or 0", "r²SCAN+rVV10": "+1 or 0", "rev-vdW-DF2": "+1"}, "charges_stable_within_the_gap": {"HSE06": [1, 0, -1], "screened hybrid": [1, 0, -1]}, "charge_transition_levels": [{"transition": "(+2/+1)", "from_the_vacuum_eV": {"HSE06": -6.87, "screened hybrid": -7.02, "r²SCAN+rVV10": -6.86, "rev-vdW-DF2": -6.61, "r²SCAN+rVV10 with spin–orbit coupling": -6.84}, "above_the_valence_band_eV": {"HSE06": -0.44, "screened hybrid": -0.07, "r²SCAN+rVV10": -0.59, "rev-vdW-DF2": -0.46, "r²SCAN+rVV10 with spin–orbit coupling": -0.6}, "below_the_conduction_band_eV": {"HSE06": 2.71, "screened hybrid": 3.25, "r²SCAN+rVV10": 2.67, "rev-vdW-DF2": 1.92, "r²SCAN+rVV10 with spin–orbit coupling": 2.65}, "notes_on_the_results": {"caution": ["In HSE06 and the screened hybrid the perfect sheet's own level for trapped holes is deeper than this one or within 0.2 eV of it, so in this step the defect holds them little better, if at all."]}}, {"transition": "(+1/0)", "from_the_vacuum_eV": {"HSE06": -5.27, "screened hybrid": -5.34, "r²SCAN+rVV10": -5.21, "rev-vdW-DF2": -5.18, "r²SCAN+rVV10 with spin–orbit coupling": -5.2}, "above_the_valence_band_eV": {"HSE06": 1.16, "screened hybrid": 1.6, "r²SCAN+rVV10": 1.06, "rev-vdW-DF2": 0.98, "r²SCAN+rVV10 with spin–orbit coupling": 1.04}, "below_the_conduction_band_eV": {"HSE06": 1.11, "screened hybrid": 1.57, "r²SCAN+rVV10": 1.01, "rev-vdW-DF2": 0.49, "r²SCAN+rVV10 with spin–orbit coupling": 1.01}}, {"transition": "(0/-1)", "from_the_vacuum_eV": {"HSE06": -4.17, "screened hybrid": -4.14, "r²SCAN+rVV10": -4.31, "rev-vdW-DF2": -4.65, "r²SCAN+rVV10 with spin–orbit coupling": -4.31}, "above_the_valence_band_eV": {"HSE06": 2.27, "screened hybrid": 2.81, "r²SCAN+rVV10": 1.96, "rev-vdW-DF2": 1.51, "r²SCAN+rVV10 with spin–orbit coupling": 1.93}, "below_the_conduction_band_eV": {"HSE06": 0.0, "screened hybrid": 0.37, "r²SCAN+rVV10": 0.11, "rev-vdW-DF2": -0.04, "r²SCAN+rVV10 with spin–orbit coupling": 0.12}}], "agreement_of_the_methods": "HSE06, r²SCAN+rVV10 and rev-vdW-DF2 agree on the sign of the formation energy from the elements, and span 0.14 eV, or 4% of the largest. HSE06, screened hybrid, r²SCAN+rVV10 and rev-vdW-DF2 agree on its charge at mid-gap, though a level lies close to there. From the vacuum, the 4 functionals' (+2/+1) levels span 0.41 eV, or 18% of HSE06's gap. From the vacuum, the 4 functionals' (+1/0) levels span 0.16 eV, or 7% of HSE06's gap. From the vacuum, the 4 functionals' (0/-1) levels span 0.51 eV, or 22% of HSE06's gap.", "states": [{"charge": 2, "method": "HSE06", "net_spin_μB": 1, "structure": "One W lies 0.39 Å outwards from a site of In, with 3 Se at 2.30 and 2.36 (×2) Å and 1 In at 2.81 Å.", "largest_moments_μB": ["W 0.80", "Se 0.06", "Se 0.06"], "Bader_charges_e": ["W +1.12"], "one_electron_levels_in_the_gap_eV": {"HSE06": ["1.02: up, empty, 46% on W, 35% on Se, 18% on In", "1.70 (×2): up, empty, 40% on Se, 38% on W, 22% on In", "2.13: up, empty, 51% on Se, 38% on In, 11% on W", "1.34: down, empty, 48% on W, 32% on Se, 20% on In", "1.68: down, empty, 48% on W, 28% on Se, 24% on In", "1.89: down, empty, 39% on W, 38% on Se, 23% on In", "1.94: down, empty, 38% on Se, 38% on W, 24% on In"], "r²SCAN+rVV10 with spin–orbit coupling": ["0.08: filled", "0.54: empty", "0.83: empty", "1.13: empty", "1.35 (×2): empty", "1.49: empty", "1.56: empty", "1.85: empty", "1.91: empty"]}, "charge_correction_eV": 2.69, "nearest_atoms": ["W 0.00 0.00 1.74", "Se 1.96 -1.13 2.14", "Se -0.03 2.25 2.44", "Se -1.97 -1.10 2.44", "In -0.02 0.01 -1.08"]}, {"charge": 1, "method": "HSE06", "net_spin_μB": 2, "structure": "One W lies 0.34 Å outwards from a site of In, with 3 Se at 2.40 Å and 1 In at 2.81 Å.", "largest_moments_μB": ["W 1.56", "Se 0.06", "Se 0.06", "Se 0.06"], "Bader_charges_e": ["W +1.05"], "one_electron_levels_in_the_gap_eV": {"HSE06": ["0.09 (×2): up, filled, 45% on Se, 32% on W, 22% on In", "1.91 (×2): up, empty, 42% on W, 36% on Se, 22% on In", "2.13 (×2): down, empty, 45% on W, 28% on In, 27% on Se"], "r²SCAN+rVV10 with spin–orbit coupling": ["0.19: filled", "0.25: filled", "1.45: empty", "1.56 (×2): empty", "1.75: empty", "1.89 (×2): empty", "1.96: empty"]}, "charge_correction_eV": 0.68, "nearest_atoms": ["W 0.00 0.00 1.73", "Se 1.97 -1.14 2.52", "Se -1.97 -1.14 2.52", "Se 0.00 2.27 2.53", "In 0.00 0.00 -1.08"]}, {"charge": 0, "method": "HSE06", "net_spin_μB": 3, "structure": "One W lies 0.36 Å outwards and 0.27 Å sideways from a site of In, with 3 Se at 2.46 and 2.48 (×2) Å and 1 In at 2.78 Å.", "largest_moments_μB": ["W 2.26", "Se 0.09", "Se 0.09", "In 0.07", "Se 0.07", "In 0.05", "In 0.05"], "Bader_charges_e": ["W +0.91"], "one_electron_levels_in_the_gap_eV": {"HSE06": ["0.34 (×2): up, filled, 40% on W, 40% on Se, 20% on In", "1.02: up, filled, 44% on W, 37% on Se, 18% on In", "0.01: down, filled, 66% on Se, 34% on In"], "r²SCAN+rVV10 with spin–orbit coupling": ["0.45: filled", "0.54: filled", "1.16: filled", "1.93: empty", "2.00: empty"]}, "nearest_atoms": ["W 0.00 0.00 1.79", "In 0.22 0.13 -0.98", "Se -1.96 -1.13 2.76", "Se 2.19 -0.92 2.48", "Se 0.30 2.36 2.48", "In -3.86 0.16 1.35", "In -1.79 -3.43 1.35", "In -1.81 3.62 1.38", "In 2.23 -3.38 1.38", "In 4.33 0.20 1.36", "In 2.34 3.65 1.36"], "next_states_found": [{"higher_by_eV": {"HSE06": 0.27}, "net_spin_μB": 1, "structure": "One W lies 0.34 Å outwards and 0.06 Å sideways from a site of In, with 3 Se at 2.42 and 2.45 (×2) Å and 1 In at 2.76 Å."}]}, {"charge": -1, "method": "HSE06", "net_spin_μB": 2, "structure": "One W lies 0.49 Å outwards and 0.72 Å sideways from a site of In, with 3 Se at 2.34, 2.53 and 2.56 Å and 3 In at 2.84, 2.96 and 3.40 Å. Of the host's atoms, these have drawn apart: In–Se from 2.65 to 3.17 Å.", "largest_moments_μB": ["W 1.67", "Se 0.08"], "Bader_charges_e": ["W +0.84"], "one_electron_levels_in_the_gap_eV": {"HSE06": ["0.07: up, filled, 64% on Se, 34% on In", "0.16: up, filled, 63% on Se, 33% on In", "0.45: up, filled, 44% on W, 37% on Se, 19% on In", "0.64: up, filled, 35% on Se, 34% on W, 31% on In", "0.97: up, filled, 45% on Se, 29% on In, 26% on W", "0.10: down, filled, 65% on Se, 35% on In", "0.23: down, filled, 61% on Se, 34% on In, 5% on W", "1.09: down, filled, 41% on In, 39% on Se, 20% on W"], "r²SCAN+rVV10 with spin–orbit coupling": ["0.09 (×2): filled", "0.19: filled", "0.23: filled", "0.63: filled", "0.74: filled", "0.96: filled", "1.03: filled", "1.83: empty"]}, "charge_correction_eV": 0.67, "nearest_atoms": ["W 0.00 0.00 1.98", "In -0.42 0.23 -0.81", "Se -0.59 2.45 2.42", "Se 1.73 -0.56 3.46", "Se -2.36 -0.77 2.47", "In 0.98 -2.69 1.24", "In 3.33 0.44 1.45", "In -4.54 0.40 1.41", "In -2.63 3.83 1.38", "In 1.43 3.86 1.41"], "next_states_found": [{"higher_by_eV": {"HSE06": 0.02}, "net_spin_μB": 4, "structure": "One W lies 0.30 Å outwards from a site of In, with 3 Se at 2.54 Å and 1 In at 2.75 Å."}]}], "run_times": ["r²SCAN+rVV10 single point in our DFT code (36 atoms): 12 s on 4 vCPUs (AMD EPYC).", "r²SCAN+rVV10 rough relaxations of the search, up to eight in turn, in our DFT code, 21 runs (36 atoms): 56 to 1,350 s each on 4 vCPUs (AMD EPYC 9755).", "relaxations with a learned potential, and not DFT (36 atoms): 3 s on one shared H100.", "r²SCAN+rVV10 single point in our DFT code, 7 runs (144 atoms): 79 to 330 s each on 16 vCPUs (AMD EPYC, AMD EPYC 9755, Intel Xeon 6975P-C).", "r²SCAN+rVV10 relaxation in our DFT code, 9 runs (144 atoms): 429 to 681 s each on 16 vCPUs (AMD EPYC 9755).", "r²SCAN+rVV10 relaxation in our DFT code, in which at least one calculation stopped for want of memory (144 atoms): 598 s on 16 vCPUs (AMD EPYC 9755).", "r²SCAN+rVV10 relaxation in our DFT code (144 atoms): 30 s on one H100.", "HSE06 single point in our DFT code (144 atoms): 15 s on one H200.", "HSE06 relaxation in our DFT code, 18 runs (144 atoms): 26 to 58 s each on one H100.", "HSE06 search for a lower electronic state in our DFT code, 6 runs (144 atoms): 55 to 69 s each on one H100.", "r²SCAN+rVV10 search for a lower electronic state in our DFT code, 5 runs (144 atoms): 469 to 980 s each on 16 vCPUs (AMD EPYC, AMD EPYC 9755, Intel Xeon 6975P-C).", "screened hybrid single point in our DFT code (144 atoms): 53 s on one H200.", "screened hybrid single point with a search for a lower electronic state in our DFT code, 5 runs (144 atoms): 194 to 240 s each on one H100.", "rev-vdW-DF2 single point in our DFT code (144 atoms): 48 s on 16 vCPUs (AMD EPYC).", "rev-vdW-DF2 relaxation with a search for a lower electronic state in our DFT code, 5 runs (144 atoms): 578 to 950 s each on 16 vCPUs (AMD EPYC 9755).", "r²SCAN+rVV10 spin–orbit single point in our DFT code (144 atoms): 18 s on one H200.", "r²SCAN+rVV10 spin–orbit single point with a search for a lower electronic state in our DFT code, 5 runs (144 atoms): 58 to 79 s each on one H100."]}